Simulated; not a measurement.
{"formula": "KTaP2O6(P2O7)", "space_group": "P2_12_12_1", "property": "point defect", "of": {"defect": "Cl on O's site", "site": ["O", "4a", 0.0989, 0.399, 0.9158]}, "method": {"name": "r²SCAN supercell at one k-point, searched from several starting structures in PBEsol, corrected for its size, and set against HSE06's band edges", "program": "VASP 6.6.1, with our DFT code for the band edges and the permittivity, and pydefect 0.10.1 for the correction"}, "notes": ["Charges from +1 to −1 were calculated, in a supercell of 152 atoms whose images lie 11.0 Å apart. There, at one mean-value k-point, away from Γ, VASP relaxed 13 defect structures with PBEsol, and then, with r²SCAN, the best at each charge that the defect held. A relaxation stops, often at its first step in the second functional, once it is predicted to gain under 4 meV more in the first or 8 meV in the second, and that gain is counted. One that runs out of steps may have up to 50 meV left. The size correction (after Kumagai and Oba) uses a static permittivity of 6.5 to 8.0 by axis. Of three sites it is on the one that is lowest at a charge of +1, by 1.29 and 1.85 eV in PBEsol. Its other charges were started only there, and on another site its levels may differ. Of the 13 sites that O has, only three were calculated.", "Only the nearest neighbours are listed, so longer bonds may be left out. In such a compound of Ta, HSE06's gap may be too wide as well as too narrow, and the levels' depths err with it. The edges' error also passes into the formation energies of charged states, and of those with a shallow or localised carrier.", "The remaining notes are on the crystal's structure and ground state.", "In a wide-gap oxide of Ti, V, Nb, Ta, Mo or W, the gap in r²SCAN is typically 0 to 15% below the measured edge of absorption, by our tests.", "With spin–orbit coupling a gap in r²SCAN is usually too narrow, so it needn't be nearer the real one than the gap without."], "caution": "The crystal's structure or ground state is in some doubt; see the notes after the results.", "values": {"host_band_gap_eV": 5.43, "stable_charges": [1, 0], "further_charges_may_be_stable": true, "transition_levels": [{"charges": "+1/0", "above_valence_band_eV": 3.9, "below_conduction_band_eV": 1.53, "kind": "electron localised at the defect"}], "formation_energy_with_fermi_level_at_valence_band_top_eV": {"+1": -3.08, "0": 0.82, "-1": 6.41}, "formation_energy_with_fermi_level_in_mid_gap_eV": -0.36, "growth_for_these_energies": {"favours_the_defect": "most", "chemical_potentials_from_elements_at_0_K_eV": {"Cl": -1.2, "O": -3.06}, "in_equilibrium_with": ["Cl₂ gas at 1000 K and 1 bar", "elemental P", "solid TaO(PO₄) from the Materials Project", "solid KCl from the Materials Project"]}, "unpaired_electrons": {"+1": 0, "0": 1}, "capture_of_a_carrier": {"charge_before": 0, "captures": "hole", "zero_phonon_line_eV": 3.9, "relaxation_energy_eV": 0.96, "mean_phonon_energy_meV": 111, "huang_rhys_factor": 8.6, "classical_barrier_to_nonradiative_capture_eV": 2.24, "emission_peak_if_radiative_eV": 2.94, "emission_width_at_300_K_eV": 0.78}}, "structure": {"cell": {"a": 7.072, "b": 8.453, "c": 17.972}, "sites": [["K", "4a", 0.2402, 0.2006, 0.024], ["Ta", "4a", 0.2273, 0.7812, 0.7906], ["P", "4a", 0.0587, 0.7868, 0.073], ["P", "4a", 0.0803, 0.3921, 0.5729], ["P", "4a", 0.0992, 0.8418, 0.3207], ["P", "4a", 0.0984, 0.4005, 0.8344], ["O", "4a", 0.0083, 0.2688, 0.5119], ["O", "4a", 0.0052, 0.8328, 0.8542], ["O", "4a", 0.042, 0.557, 0.5543], ["O", "4a", 0.0523, 0.8414, 0.4], ["O", "4a", 0.0683, 0.3005, 0.2317], ["O", "4a", 0.0833, 0.8321, 0.7022], ["O", "4a", 0.0989, 0.399, 0.9158], ["O", "4a", 0.1168, 0.2394, 0.3828], ["O", "4a", 0.1346, 0.563, 0.7976], ["O", "4a", 0.15, 0.9361, 0.0919], ["O", "4a", 0.185, 0.9974, 0.2905], ["O", "4a", 0.1978, 0.6384, 0.0787], ["O", "4a", 0.2436, 0.7075, 0.2961]], "relaxed_in": "r²SCAN", "starting_structure": "a calculated one from the Materials Project"}, "ground_state": {"method": "r²SCAN", "program": "our DFT code", "energy_above_hull_meV_per_atom": 0, "magnetic_order": "none"}, "notes_on_the_results": {"notes": ["Aligned by the mean electrostatic potential, HSE06's valence-band top lies 0.82 eV below r²SCAN's, and its conduction-band bottom 0.31 eV above r²SCAN's, whose gap is 4.29 eV with the supercell's settings. These values leave out spin–orbit coupling, which narrows the ground state's gap by 0.11 eV. Unless it is said below, a deep level stays put while those edges move, so its depth changes by that edge's shift.", "At the level (+1/0) the electron is localised on a single Ta (one with 6 O neighbours). Its energy is taken from the orbital that it fills, in the distorted cell with that orbital empty, since r²SCAN would spread it out, and moves with the conduction-band bottom from r²SCAN to HSE06. It isn't known whether the defect can turn negative, since no starting structure put a second electron into the first one's distortion.", "At a charge of +1, it has 1 P at 1.97 Å, where O had 1 P at 1.46 Å, and lies 0.4 Å off the site. At a charge of 0 the defect has the localised electron. 82% of its orbital is on one Ta. The Ta's 6 bonds to O, of 1.93 to 2.03 Å, lengthen by between 0.02 and 0.10 Å.", "At a charge of −1 it or the atoms near it can rearrange, but the best such structure that was found misses being stable by 0.16 eV where it comes nearest: it has 2 P at 2.51 to 3.31 Å, 3 O at 2.81 to 3.04 Å and 2 K at 2.89 to 3.31 Å, where O had 1 P at 1.46 Å, 1 O at 2.55 Å and 2 K at 2.76 to 2.88 Å, and lies 1.4 Å off the site.", "At a charge of 0 the defect can capture a hole from the valence-band top, which frees 3.90 eV. The atoms then move, by 2.3 amu^½ Å in mass-weighted distance, and give 0.96 eV to phonons, so the emission peaks at 2.94 eV. Of that relaxation, 0.27 eV is the correction for the cell's size, mostly for the ions' polarisation beyond it. The motion and its forces are only those within the cell. By the forces that set off that motion, the phonons' mean energy is 111 meV, and so the Huang–Rhys factor is 8.6. That makes the band 0.77 eV wide at half its height in the cold, and 0.78 eV at 300 K. The two states' parabolas cross 2.2 eV up, which is the classical barrier to capture without light. Any error in HSE06's gap passes into these energies. Stiff modes rule the phonons' mean energy, so the Huang–Rhys factor is a lower bound. The hole is taken from its band's edge, though by this method it first traps itself in this crystal, by 1.39 eV, which would lower the zero-phonon line by as much. In our tests in GaN, this method's emission peaks were 0.15 to 0.9 eV too low.", "By this method an electron also traps itself in the perfect crystal, by 0.95 eV, so no more than the rest of its depth binds it to the defect.", "Cl₂ and O₂ are taken as no richer than at 1000 K and 1 bar, and all else is at 0 K. With the Fermi level less than 3.08 eV above the valence-band top its energy is below zero, so it would form until it had pushed the Fermi level back.", "The remaining notes are on the crystal's structure and ground state.", "The ground state's band edges weren't searched for again with spin–orbit coupling, so its gap with that may be too wide."], "on_the_method": {"known_error": "Twenty donors' levels were 0.15 eV from measured ones on average, but the seven deeper than 0.1 eV were 0.4 off and the worst 1.4; formation energies were 0.5 eV off for Schottky and Frenkel pairs, nearly all in halides, and a like calculation of neutral oxygen vacancies was 0.8 eV off."}}, "run_times": {"this_property": ["Our DFT code, HSE06 single point with band energies (76 atoms, 9 k-points, bands at 1 k-point): 7.1 min on 32 vCPUs (AMD EPYC).", "Our DFT code, r²SCAN single point with band energies (76 atoms, 16 k-points, bands at 4 k-points): 94 s on 16 vCPUs (Intel Xeon).", "Our DFT code, r²SCAN DFPT Γ-point phonons, permittivity and Born charges with their ground state (76 atoms, 8 k-points, further k-points of its own for the field's response): 23 min on 16 vCPUs (Intel Xeon).", "pydefect, finite-size charge corrections, 19 runs: 2 to 3 s each on 4 vCPUs (Intel Xeon), summing to 45 s.", "Its runs, timed or not, include those on the perfect crystal, and any on an element, but not those behind its hull of competing phases."]}}